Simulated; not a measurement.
{"formula": "SrRh2InSn", "space_group": "P4/nmm", "property": "Bader charges", "method": {"name": "r²SCAN, with Bader's analysis of the density", "program": "our DFT code", "known_error": "In our tests on over 100 crystals, our DFT code's and VASP's mean charges of an element differed by 0.01 e in the median, and by about 0.3 e at most, in perchlorates, where our DFT code's match a calculation with all the electrons."}, "notes": ["Sites are numbered by element in the order of the structure's list, and are given only where an element's atoms differ by 0.05 e or more.", "A Bader charge is not an oxidation state: in a salt it's usually smaller, and in an alloy it also counts how the atoms share the space.", "Our own script averages the atoms' charges, and gives any maximum of the density on a bond between two like atoms of a non-metal or metalloid to those atoms.", "Electrons between the atoms, as in an electride, count as an atom's unless the density has a maximum there.", "The values leave out spin–orbit coupling."], "values": {"mean_charges_e": {"Sr": 1.42, "Rh": -0.96, "In": 0.28, "Sn": 0.21}, "charges_of_unlike_sites_e": {"Rh1": -0.78, "Rh2": -1.13}, "mean_basin_volumes_Å3": {"Sr": 18.9, "Rh": 24.1, "In": 21.3, "Sn": 22.3}}, "structure": {"origin_choice": 2, "cell": {"a": 4.493, "c": 10.98}, "sites": [["Sr", "2c", 0.25, 0.25, 0.2448], ["Rh", "2a", 0.75, 0.25, 0], ["Rh", "2c", 0.25, 0.25, 0.6373], ["In", "2b", 0.75, 0.25, 0.5], ["Sn", "2c", 0.25, 0.25, 0.8761]], "relaxed_in": "r²SCAN", "starting_structure": "a calculated one from the Open Quantum Materials Database"}, "ground_state": {"method": "r²SCAN", "program": "our DFT code", "energy_above_hull_meV_per_atom": 0, "magnetic_order": "none"}, "notes_on_the_results": {"notes": ["The remaining notes are on the crystal's structure and ground state.", "The crystal's relaxation began in space group P2_1/m with 10 atoms in the primitive cell, and ended within 0.03 Å of the higher symmetry of space group P4/nmm."]}, "run_times": {"this_property": ["Our DFT code, r²SCAN single point with Bader charges (10 atoms, 384 k-points): 17 s on 16 vCPUs (AMD EPYC)."]}}